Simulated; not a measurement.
{"formula": "C10H10FeN4O10", "space_group": "P-1", "property": "effective masses", "method": {"name": "r²SCAN+rVV10 without spin–orbit coupling or phonons, as the bare bands' conductivity masses, averaged over each edge's carriers at 300 K", "program": "The DFT code and BoltzTraP2 26.3.1"}, "notes": ["A carrier's mass is the harmonic mean over directions.", "The distance to the next band is the least at one k-point, among the states within 0.1 eV of the edge.", "A density-of-states mass is that of one band with both spins which would hold as many carriers.", "The moments are held in their order, which a real crystal may have lost at 300 K. Another order, even of nearly the same energy, can halve or double a heavy mass.", "Values are capped at 50 mₑ. A heavier mass is only rough, and the interpolation's noise can make it far too light.", "Coordinates of k are in the reciprocal axes of the conventional cell.", "The remaining notes are on the crystal's structure and ground state.", "Without a U, the gap in r²SCAN+rVV10 of a compound with moments on an open d shell can be several times too narrow.", "r²SCAN+rVV10 can choose the wrong magnetic order, or give one to a crystal that really has none."], "caution": "Some of these results are doubtful; see the notes after them.", "values": {"electron_mass_mₑ": 8.0, "electron_masses_by_direction_mₑ": {"at 9° from [110]": 5.9, "at 15° from the normal to the ab plane": 9.2, "at 17° from [1−10]": 11}, "electron_density_of_states_mass_mₑ": 5.5, "effective_density_of_conduction_states_at_300_K_per_cm3": 3.3e+20, "conduction_bottom_at": "zone-boundary point k = (0, 0.5, 0)", "distance_to_the_next_conduction_band_of_its_spin_eV": 0.13, "distance_to_the_conduction_bottom_of_the_other_spin_eV": 0.01, "hole_mass_mₑ": "over 50", "hole_masses_by_direction_mₑ": {"at 3° from a": "over 50", "at 15° from the normal to the ac plane": "over 50", "normal to the ab plane": "over 50"}, "hole_density_of_states_mass_mₑ": 17, "effective_density_of_valence_states_at_300_K_per_cm3": 1.8e+21, "valence_top_at": "zone-boundary point k = (0.5, 0, 0)", "distance_to_the_next_valence_band_of_its_spin_eV": 2.96, "distance_to_the_valence_top_of_the_other_spin_eV": 1.4}, "structure": {"cell": {"a": 4.799, "b": 6.392, "c": 12.145, "alpha": 75.37, "beta": 85.2, "gamma": 69.09}, "sites": [["Fe", "1a", 0, 0, 0], ["C", "2i", 0.0947, 0.8535, 0.7851], ["C", "2i", 0.0857, 0.2768, 0.1469], ["C", "2i", 0.1808, 0.7587, 0.5843], ["C", "2i", 0.1992, 0.8688, 0.6746], ["C", "2i", 0.3224, 0.0981, 0.7527], ["O", "2i", 0.025, 0.6211, 0.6055], ["O", "2i", 0.1523, 0.247, 0.0478], ["O", "2i", 0.1663, 0.4056, 0.1908], ["O", "2i", 0.3031, 0.7965, 0.4927], ["O", "2i", 0.378, 0.7294, 0.0767], ["N", "2i", 0.1748, 0.997, 0.8323], ["N", "2i", 0.3407, 0.0255, 0.6571], ["H", "2i", 0.0589, 0.3925, 0.3141], ["H", "2i", 0.334, 0.5874, 0.111], ["H", "2i", 0.4205, 0.2199, 0.7631], ["H", "2i", 0.4466, 0.0815, 0.5845], ["H", "2i", 0.5603, 0.701, 0.0302]], "relaxed_in": "r²SCAN+rVV10", "starting_structure": "a measured one from the Crystallography Open Database"}, "ground_state": {"method": "r²SCAN+rVV10", "program": "dft", "energy_above_hull_meV_per_atom": 119, "magnetic_order": "ferromagnetic", "kind_of_order_is_decided_in_this_method": false}, "notes_on_the_results": {"notes": ["Holes, whose edge lies at the zone-boundary point k = (0.5, 0, 0): 96 mₑ at 3° from a, 520 at 15° from the normal to the ac plane and 7000 normal to the ab plane, with a harmonic mean of 240. Their density-of-states mass, that of one band with both spins which would hold as many carriers as all their valleys do, is 17.4 mₑ. At the edge's own wavevector, the next band of its spin lies 2.97 eV lower. Among the states within 0.1 eV of the edge, that vertical distance falls to about 2.96 eV. The other spin's edge lies about 1.40 eV lower.", "The gap of these bands, 0.57 eV, is well under HSE06's, 2.43, but HSE06 can overstate the gaps of such compounds, so either may be the nearer.", "The real crystal may be a metal, without these band edges.", "The remaining notes are on the crystal's structure and ground state.", "Its volume ends 7% smaller than in the measured structure from which it began. The calculation leaves out thermal and zero-point expansion.", "The magnetic order is undecided, since the lowest states are too close to rank with confidence."], "on_the_method": {"known_error": "We have no test on magnets or on crystals of molecules or on bands as narrow as its electrons' and holes', whose masses depend strongly on the functional, and whose real carriers often hop as small polarons."}}, "run_times": {"this_property": ["r²SCAN+rVV10 single point with band energies, 4 runs (35 atoms, 144 k-points, spin-polarised): from 61 s (bands at 320 k-points) to 89 s (bands at 309 k-points) on 16 vCPUs (AMD EPYC), summing to 5.3 min.", "BoltzTraP2, band interpolation and Boltzmann transport (35 atoms, 5 bands, 369 irreducible k-points): 4 s on 4 vCPUs (AMD EPYC).", "Together these used 86 vCPU-minutes."]}}